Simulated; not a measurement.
{"formula": "YBiI6", "space_group": "C2", "property": "band gap under pressure", "method": {"name": "r²SCAN+rVV10, from cells of slightly less and more volume with the shape and atoms relaxed, at 0 K", "program": "dft", "known_error": "In our tests of r²SCAN on nine mostly stiff crystals without moments, the gap's dE/d ln V was on average 1.0 eV from the measured one and its dE/dP 7 meV per GPa, though a soft crystal's error per GPa can be many times that."}, "notes": ["Its molecules, chains or layers are only weakly bound to one another, so the modulus, and any slope per GPa, is rough.", "The slopes leave out spin–orbit coupling, which can change them.", "The remaining notes are on the crystal's structure and ground state.", "Without spin–orbit coupling, the gap in r²SCAN+rVV10 of a compound of Pb, Bi or Po can be far wider than the real one, as it is in PbTe and Bi₂Te₃.", "With spin–orbit coupling a gap in r²SCAN+rVV10 is usually too narrow, so it needn't be nearer the real one than the gap without."], "caution": "Some of these results are doubtful; see the notes after them.", "values": {"gap_slope_with_pressure_meV_per_GPa": -134, "gap_slope_with_log_volume_eV": 1.54, "least_direct_gap_slope_with_log_volume_eV": 0.96, "hydrostatic_bulk_modulus_GPa": 11.5}, "structure": {"cell": {"a": 7.541, "b": 13.058, "c": 7.414, "beta": 109.62}, "sites": [["Y", "2a", 0, 0, 0], ["Bi", "2a", 0, 0.3333, 0], ["I", "4c", 0.2435, 0.1637, 0.256], ["I", "4c", 0.2441, 0.9991, 0.7484], ["I", "4c", 0.2482, 0.8373, 0.2525]], "relaxed_in": "r²SCAN+rVV10", "starting_structure": "a calculated one from the Open Quantum Materials Database"}, "ground_state": {"method": "r²SCAN+rVV10", "program": "dft", "energy_above_hull_meV_per_atom": 4, "band_gap_eV": 3.05, "band_gap_with_spin_orbit_eV": 2.04, "magnetic_order": "none"}, "notes_on_the_results": {"notes": ["With 2% less and more volume (steps of 0.02 in ln V), and the shape and atoms relaxed, the pressure changes by +0.25 and −0.21 GPa, which is a bulk modulus of 11.5 GPa. Each 1% of volume changes a by 0.29%, b by 0.28% and c by 0.42%, and the angles too.", "The r²SCAN+rVV10 gap changes by −32 meV when squeezed and by +29 meV when stretched, so dE/d ln V is 1.54 eV and dE/dP is −133.8 meV per GPa.", "The least direct gap changes by −19 meV when squeezed and by +20 meV when stretched, so its dE/d ln V is 0.96 eV and its dE/dP is −83.5 meV per GPa.", "A slope of under 1 eV in the volume is within the method's error, so even its sign is unsure."]}, "run_times": {"this_property": ["r²SCAN+rVV10 relaxation in a fixed cell, 7 runs (8 atoms, 5×5×5 k-mesh): from 15 s (1 step) to 39 s (5 steps) on 16 vCPUs, summing to 3.1 min.", "r²SCAN+rVV10 single point with band energies, 3 runs (8 atoms, 3×3×3 k-mesh, bands at 27 k-points): 27 to 28 s each on 4 vCPUs (Intel Xeon), summing to 82 s.", "Together these used 55 vCPU-minutes."]}}